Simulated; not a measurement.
{"formula": "Si", "space_group": "Imma", "property": "spin–orbit splittings at the band edges", "method": {"name": "r²SCAN with spin–orbit coupling", "program": "dft", "known_error": "In our tests on 11 semiconductors with no atom heavier than tellurium, r²SCAN's split-off energies were typically 5% under the measured ones (in Carrier and Wei, arXiv:cond-mat/0403409), while its gaps are usually too narrow, and its spin splittings have had only one test against measurement (Sakano et al., arXiv:1205.3005)."}, "notes": ["The bands, and so the gap, were made self-consistent with spin–orbit coupling, with no atom moved.", "The crystal has an inversion, which with time reversal keeps every level twofold, so no band's spins are split.", "Coordinates of k are in the reciprocal axes of the conventional cell."], "caution": "The crystal's structure or ground state is in some doubt; see the notes after the results.", "values": {"r²SCAN_gap_without_the_coupling_eV": 1.06, "r²SCAN_gap_with_the_coupling_eV": 1.06, "valence_top_at": "Γ", "conduction_bottom_at": "near k = (0.5, 0.21, 0.5)", "valence_spin_splitting_meV": 0, "valence_spin_splitting_coefficient_α_eV_Å": 0, "conduction_spin_splitting_meV": 0, "conduction_spin_splitting_coefficient_α_eV_Å": 0}, "measured": ["Measured on Si (phase not stated): band gap 1.1 eV (indirect, bulk).", "Measured on Si (diamond-type): band gap 1.1 eV (indirect).", "Measured on Si (cubic, Fd-3m): band gap 1.12 eV (298 K)."], "structure": {"cell": {"a": 3.851, "b": 7.359, "c": 17.584}, "sites": [["Si", "4e", 0, 0.25, 0.2093], ["Si", "4e", 0, 0.25, 0.7861], ["Si", "8h", 0, 0.0094, 0.8695], ["Si", "8h", 0, 0.0802, 0.5583]], "relaxed_in": "r²SCAN", "starting_structure": "a calculated one from the Open Quantum Materials Database"}, "ground_state": {"method": "r²SCAN", "program": "dft", "energy_above_hull_meV_per_atom": 78, "magnetic_order": "none"}, "notes_on_the_results": {"notes": ["Without the coupling, neither edge is a threefold level that lies clear of the other bands, so no split-off energy is given.", "The remaining notes are on the crystal's structure and ground state.", "Another structure of this formula, a measured one (COD 4104917) in space group Fd-3m, lies 78 meV per atom below the crystal.", "At its size, the gap in r²SCAN is typically 20 to 40% too narrow, by our tests, and can be under half the real one."]}, "run_times": {"this_property": ["r²SCAN+SOC single point with band energies (12 atoms, 40 k-points, with a search for the band edges over many further k-points): 6 s on 16 vCPUs (AMD EPYC)."]}}